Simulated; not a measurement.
{"formula": "Cs2Zn3GeP4", "space_group": "C222", "property": "spin–orbit splittings at the band edges", "method": {"name": "r²SCAN with spin–orbit coupling", "program": "dft", "known_error": "In our tests on 11 semiconductors with no atom heavier than tellurium, r²SCAN's split-off energies were typically 5% under the measured ones (in Carrier and Wei, arXiv:cond-mat/0403409), while its gaps are usually too narrow, and its spin splittings have had only one test against measurement (Sakano et al., arXiv:1205.3005)."}, "notes": ["The bands, and so the gap, were made self-consistent with spin–orbit coupling, with no atom moved."], "caution": "The crystal's structure or ground state is in some doubt; see the notes after the results.", "structure": {"cell": {"a": 5.67, "b": 14.804, "c": 5.663}, "sites": [["Cs", "4k", 0.25, 0.25, 0.2442], ["Zn", "2a", 0, 0, 0], ["Zn", "2b", 0, 0.5, 0], ["Zn", "2c", 0.5, 0, 0.5], ["Ge", "2d", 0, 0, 0.5], ["P", "8l", 0.2399, 0.0953, 0.7394]], "relaxed_in": "r²SCAN+rVV10", "starting_structure": "a calculated one, made by putting other elements into a structure from the Materials Project or the Crystallography Open Database and relaxing it with the learned potential PET-OMat"}, "values": {"r²SCAN_gap_without_the_coupling_eV": 0.23, "r²SCAN_gap_with_the_coupling_eV": 0.21, "valence_top_at": "Γ", "conduction_bottom_at": "Γ", "valence_spin_splitting_meV": 0, "valence_spin_splitting_coefficient_α_eV_Å": "under 0.05", "conduction_spin_splitting_meV": 0, "conduction_spin_splitting_coefficient_α_eV_Å": "under 0.05"}, "ground_state": {"method": "r²SCAN+rVV10", "program": "dft", "energy_above_hull_meV_per_atom": 9, "magnetic_order": "none"}, "notes_on_the_results": {"notes": ["Without the coupling, the valence edge at Γ has three levels within 246 meV. With it, the second pair of levels there lies 43 meV lower than the first, and the third 269 meV lower. The closest fit to one threefold level has a split-off energy of 70 meV. That doesn't count as a value, since unrelated levels can fit an energy so far under their spread by chance.", "Without the coupling, the conduction edge isn't a threefold level that lies clear of the other bands, so it gets no split-off energy.", "Spins at the valence edge: the band's two branches lie within 1 meV of each other. Near Γ they have no splitting that is linear in k, or one with a coefficient under 0.05 eV Å. The fit gives about 0.040, which is too small to be resolved here.", "Spins at the conduction edge: the band's two branches lie within 1 meV of each other. Near Γ they have no splitting that is linear in k, or one with a coefficient under 0.05 eV Å. The fit gives about 0.020, which is too small to be resolved here.", "The remaining notes are on the crystal's structure and ground state.", "In r²SCAN+rVV10, a gap as narrow as this crystal's is often half the real one, or less."]}, "run_times": {"this_property": ["r²SCAN single point, 2 runs (10 atoms): 14 s (36 k-points) and 18 s (160 k-points) on 4 vCPUs (Intel Xeon).", "r²SCAN single point with band energies (10 atoms, 120 k-points, bands at 104 k-points): 7 s on 16 vCPUs (AMD EPYC).", "r²SCAN single point with band energies (10 atoms, 120 k-points, bands at 4 k-points): 14 s on 4 vCPUs (Intel Xeon).", "r²SCAN+SOC single point with band energies (10 atoms, 75 k-points, with a search for the band edges over many further k-points): 16 s on 16 vCPUs (AMD EPYC).", "Together these used 9.2 vCPU-minutes."]}}